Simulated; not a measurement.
{"formula": "KLiUSe3", "space_group": "Cmcm", "property": "plasma frequency and Fermi velocity", "method": {"name": "r²SCAN+rVV10", "program": "The DFT code and BoltzTraP2 26.3.1", "known_error": "In our tests on 28 metals, its plasma frequencies missed the measured ones by 13% in the median and were mostly too high, most of all in the magnets Fe and FeSn, at 1.7 and 2.6 times the measured."}, "notes": ["BoltzTraP2 interpolated the bands from 810 irreducible k-points. The sums over the Fermi surface are at 300 K, without spin–orbit coupling. The plasma frequency is Drude's, unscreened. All electrons are taken to have one mean free path λ, which isn't calculated. Correlations that make electrons heavier are left out.", "In reality an actinide's 5f bands are much changed by spin–orbit coupling and by correlation, which are left out, so these figures are only a rough guide wherever those bands reach the Fermi level.", "These are the figures of the magnetic order that is given, and can change much with that order.", "The remaining notes are on the crystal's structure and ground state.", "A partly filled 5f shell has several states in r²SCAN, and a calculation can end in one that is up to 0.1 eV per atom above the lowest, with another gap and another ranking of the magnetic orders.", "The ground state's moments on uranium are the spins alone, without the orbital moments that spin–orbit coupling brings. The real moments on uranium, and their order, may be quite different, or they may vanish.", "r²SCAN puts the filled 5f levels of uranium too high and the empty ones too low, which can close a gap, and then makes its magnetic order unreliable.", "r²SCAN+rVV10 can give a metal moments that are too large, or that the real one lacks, and can choose the wrong order."], "caution": "Some of these results are doubtful; see the notes after them.", "structure": {"cell": {"a": 4.215, "b": 14.006, "c": 10.898}, "sites": [["K", "4c", 0, 0.2574, 0.25], ["Li", "4c", 0, 0.537, 0.25], ["U", "4a", 0, 0, 0], ["Se", "4c", 0, 0.9391, 0.25], ["Se", "8f", 0, 0.3707, 0.5543]], "relaxed_in": "r²SCAN+rVV10", "starting_structure": "a calculated one from the Open Quantum Materials Database"}, "values": {"plasma_frequency_eV": 1.44, "rms_fermi_velocity_1e5_m_per_s": 2.41, "resistivity_times_mean_free_path_1e-16_ohm_m2": 64.5, "lowest_plasma_frequency_eV": 0.2, "highest_plasma_frequency_eV": 1.92, "resistivity_times_mean_free_path_along_best_axis_1e-16_ohm_m2": 40.5, "resistivity_times_mean_free_path_along_worst_axis_1e-16_ohm_m2": null, "spin_polarisation_of_current_percent": 100}, "ground_state": {"method": "r²SCAN+rVV10", "program": "dft", "energy_above_hull_meV_per_atom": 0, "magnetic_order": "ferromagnetic", "kind_of_order_is_decided_in_this_method": false}, "notes_on_the_results": {"notes": ["Those differ slightly, which adds to the error of any difference between the runs, and can by itself fail a check.", "The plasma frequency is 1.92 eV along a, 1.57 along c and 0.20 along b, with a root mean square of 1.44.", "The resistivity times λ is 40.5 × 10⁻¹⁶ Ω m² along a, 46.5 along c and 3000 along b, with a harmonic mean of 64.5. A product of over 999 isn't given as a value, since it is only rough, and the k-mesh's noise can make it far too low.", "The mean plasma frequency is 1.44 eV for the majority spin and 0.00 eV for the minority spin, which add in squares. In these sums the two spins have 0.37 and 0.00 states per eV and atom. With one relaxation time, the current's spin polarisation is 100%, in favour of the majority spin.", "The remaining notes are on the crystal's structure and ground state.", "The magnetic order is undecided, since the lowest states are too close to rank with confidence.", "The gap depends on the order: in r²SCAN+rVV10 and on the same k-points, another state, with opposed spins and no net moment, has a gap of 0.77 eV."]}, "run_times": {"this_property": ["r²SCAN+rVV10 single point with band energies, 10 runs (12 atoms, 288 k-points, spin-polarised): from 37 s (bands at 66 k-points) to 2.6 min (bands at 405 k-points) on 16 vCPUs (Intel Xeon), summing to 14 min.", "r²SCAN+rVV10 single point with band energies, 8 runs (12 atoms, 288 k-points, spin-polarised): from 63 s (bands at 134 k-points) to 4.8 min (bands at 405 k-points) on 16 vCPUs, summing to 24 min.", "BoltzTraP2, band interpolation and Boltzmann transport, 4 runs (12 atoms, 4 bands): from 4 s (66 irreducible k-points) to 4 s (810 irreducible k-points) on 4 vCPUs (AMD EPYC), summing to 16 s.", "Together these used 10 vCPU-hours."]}}